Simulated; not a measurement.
{"material": "amorphous Al₆₂Si₂₈Zr₁₀ oxide", "family": "amorphous high-κ oxides", "design": {"base": "Al", "second": "Si", "second_percent": 28, "third": "Zr", "third_percent": 10, "fourth": null, "fourth_percent": 0, "nitrogen": 0}, "nominal_atomic_percent": {"Al": 23.05, "O": 62.83, "Si": 10.41, "Zr": 3.72}, "method": "One cell of this glass, which learned potentials quenched from the melt and DFT then relaxed. One cell's values scatter about the glass's. Springs kept the hot anions from pairing. So fast a quench leaves more disorder than a real glass has, and the composition may really crystallise or unmix. VASP then calculated the cells in r²SCAN+rVV10 at one k-point, without spin. A cell counts as relaxed if no force is over 0.15 eV/Å. A learned potential proposes how the ions follow a strain or a field, and directions in which it slides are pinned. That can leave one cell's modulus a fifth too high. The moduli are Voigt's averages, an upper bound. Neighbours are counted within 1.32 times the cation's usual distance to its three nearest anions, and their means are over the cations. The mean bond length averages each kind of bond's median. The formation energy is from the elements' crystals and molecules, whose runs had their own cutoff and k-meshes, with no correction. The electrons' responses are plain r²SCAN's. The spectrum is of independent electrons on a finer mesh, with the empty bands raised by HSE06's shift. Tauc's line is fitted where α is 30,000 to 200,000 per cm, and no gap is given where it ends well below the cells' lowest transitions. The index is at 633 nm, from ε∞ in a finite field, with that spectrum's dispersion.", "check_against_measurements": {"summary": "Against measurements on dense films and bulk glasses of oxides and oxynitrides, this method's mean error, and its root-mean-square error in a change, were: density 1% low and 5% (45 cases); Young's modulus 18% low and 21% (29 cases); index 1% high and 3% (34 cases); dielectric constant κ 3% low and 37% (76 cases); Tauc gap 13% low and 23% (31 cases, and 1 with no value). Over amorphous materials of all sorts, they were 1% high and 2% for 50 bond lengths, and 1% high and 13% for 53 coordination numbers. No formation energy or thermal conductivity was compared.", "properties": {"density": {"bar": "met", "least_change_taken_as_resolved": "12%"}, "Young's modulus": {"bar": "missed, with an error in a change of 21% (23% among films), against a bar of 11% and 64% for predicting no change", "least_change_taken_as_resolved": "26%"}, "refractive index": {"bar": "missed, with an error in a change of 4.1% among films, against a bar of 3.5% and 19% for predicting no change", "least_change_taken_as_resolved": "7%"}, "dielectric constant κ": {"bar": "missed, with an error in a change of 37% (45% among films), against a bar of 15% and 90% for predicting no change", "least_change_taken_as_resolved": "57%"}, "Tauc gap": {"bar": "missed, with an error in a change of 23%, against a bar of 9% and 39% for predicting no change", "least_change_taken_as_resolved": "26%"}, "mean bond length": {"bar": "missed, with an error in a change of 2.7% among films, against a bar of 2% and 22% for predicting no change", "least_change_taken_as_resolved": "4%"}, "mean coordination number": {"bar": "missed, with an error in a change of 13% (15% among films), against a bar of 10% and 69% for predicting no change", "least_change_taken_as_resolved": "17%"}}}, "atoms_in_the_cell": {"Al": 22, "O": 61, "Si": 10, "Zr": 4}, "density_g_per_cm3": 3.2, "youngs_modulus_gpa": 106.538, "mean_coordination": 4.5, "mean_bond_length_angstrom": 1.801, "formation_energy_ev_per_atom": -3.182, "static_dielectric_constant": 8.651, "refractive_index": 1.677, "tauc_gap_ev": 6.182, "bulk_modulus_gpa": 86.788, "shear_modulus_gpa": 41.121, "electronic_dielectric_constant": 2.767, "hse06_gap_between_levels_at_gamma_ev": 6.178, "failures": [], "structure_from_the_learned_potential": {"cubic_cell_side_angstrom": 10.487, "positions_angstrom": {"Al": [[2.819, 3.194, 7.702], [6.7, 2.708, 3.612], [7.092, 7.406, 7.694], [10.237, 9.71, 2.143], [0.093, 8.445, 7.201], [2.608, 6.391, 4.362], [5.382, 9.529, 6.518], [0.321, 4.324, 1.053], [5.528, 5.631, 3.612], [5.191, 8.789, 3.878], [7.621, 7.899, 2.474], [8.2, 10.203, 8.137], [8.262, 5.322, 2.645], [0.285, 4.062, 3.993], [2.657, 4.369, 2.607], [6.95, 1.59, 0.028], [4.299, 5.02, 9.126], [1.983, 6.43, 7.716], [2.207, 6.699, 0.296], [4.466, 8.774, 0.686], [4.138, 1.375, 4.934], [5.079, 3.579, 6.167]], "O": [[1.861, 4.79, 4.252], [3.853, 5.584, 3.211], [3.598, 3.155, 1.729], [1.92, 0.148, 8.838], [0.244, 10.41, 6.805], [3.309, 1.075, 0.483], [7.685, 6.32, 1.295], [5.42, 6.734, 7.777], [5.204, 10.394, 4.972], [7.079, 9.484, 3.119], [5.348, 7.975, 5.615], [3.174, 7.737, 1.409], [8.52, 6.796, 3.692], [1.87, 8.302, 7.729], [8.902, 3.248, 7.834], [6.323, 1.549, 2.389], [6.803, 4.465, 3.123], [1.852, 5.251, 1.245], [5.218, 2.778, 4.543], [5.549, 2.544, 10.417], [3.738, 8.923, 9.647], [6.016, 7.261, 3.195], [1.168, 2.362, 7.723], [1.817, 4.653, 7.377], [7.292, 1.193, 8.792], [9.127, 8.471, 1.498], [8.48, 2.263, 0.479], [0.937, 7.809, 10.399], [7.922, 6.691, 6.358], [3.706, 2.296, 6.419], [3.36, 3.41, 9.504], [5.392, 5.342, 5.389], [4.298, 4.44, 7.496], [9.946, 5.456, 0.004], [4.827, 9.734, 2.176], [6.813, 9.194, 7.545], [9.746, 4.504, 2.557], [2.946, 6.188, 9.249], [9.259, 8.78, 8.425], [9.849, 5.279, 5.241], [8.275, 0.867, 6.705], [1.568, 9.628, 2.295], [3.142, 6.581, 6.13], [3.924, 9.931, 7.281], [9.863, 10.383, 3.686], [3.458, 8.281, 3.936], [10.037, 8.03, 5.584], [6.503, 2.962, 6.901], [0.521, 2.895, 0.045], [1.366, 7.192, 3.346], [2.893, 1.115, 3.775], [1.193, 3.112, 2.612], [6.799, 10.406, 0.543], [8.197, 2.264, 4.326], [0.161, 6.485, 7.723], [7.577, 6.819, 9.293], [0.042, 0.665, 1.157], [5.948, 7.903, 0.549], [5.507, 5.359, 10.322], [0.127, 2.9, 5.345], [9.889, 0.894, 9.095]], "Si": [[2.351, 8.298, 2.751], [7.701, 2.213, 7.54], [9.105, 6.77, 5.267], [6.56, 6.52, 0.062], [6.317, 10.48, 2.072], [4.793, 6.572, 6.307], [2.908, 9.433, 8.402], [9.923, 1.725, 0.072], [4.002, 2.528, 0.269], [0.716, 0.854, 8.063]], "Zr": [[2.077, 1.337, 2.057], [9.577, 1.139, 5.093], [10.397, 4.267, 7.015], [9.592, 7.3, 10.171]]}}, "structure_relaxed_by_dft": {"cubic_cell_side_angstrom": 10.475, "positions_angstrom": {"Al": [[2.806, 3.204, 7.691], [6.684, 2.703, 3.607], [7.081, 7.39, 7.69], [10.234, 9.692, 2.123], [0.092, 8.437, 7.192], [2.609, 6.384, 4.355], [5.379, 9.516, 6.512], [0.326, 4.317, 1.056], [5.525, 5.627, 3.605], [5.19, 8.776, 3.88], [7.618, 7.887, 2.476], [8.189, 10.194, 8.13], [8.255, 5.308, 2.644], [0.289, 4.053, 3.993], [2.658, 4.355, 2.608], [6.948, 1.593, 0.033], [4.298, 5.028, 9.107], [1.977, 6.435, 7.711], [2.203, 6.69, 0.299], [4.462, 8.765, 0.684], [4.118, 1.364, 4.941], [5.062, 3.577, 6.151]], "O": [[1.864, 4.782, 4.249], [3.853, 5.57, 3.205], [3.591, 3.145, 1.717], [1.914, 0.158, 8.832], [0.244, 10.4, 6.79], [3.312, 1.06, 0.475], [7.671, 6.306, 1.303], [5.407, 6.725, 7.787], [5.199, 10.379, 4.966], [7.071, 9.473, 3.127], [5.34, 7.958, 5.62], [3.18, 7.722, 1.406], [8.51, 6.782, 3.687], [1.868, 8.302, 7.72], [8.878, 3.253, 7.838], [6.314, 1.555, 2.371], [6.794, 4.456, 3.126], [1.857, 5.242, 1.245], [5.201, 2.762, 4.535], [5.544, 2.539, 10.385], [3.745, 8.921, 9.631], [6.011, 7.257, 3.195], [1.154, 2.371, 7.71], [1.806, 4.662, 7.379], [7.283, 1.192, 8.788], [9.111, 8.461, 1.491], [8.476, 2.272, 0.482], [0.942, 7.816, 10.407], [7.911, 6.676, 6.353], [3.685, 2.303, 6.412], [3.355, 3.412, 9.481], [5.383, 5.33, 5.379], [4.286, 4.461, 7.471], [9.938, 5.446, 0.008], [4.823, 9.723, 2.174], [6.806, 9.176, 7.536], [9.741, 4.494, 2.557], [2.94, 6.189, 9.24], [9.255, 8.782, 8.42], [9.847, 5.273, 5.237], [8.266, 0.87, 6.699], [1.574, 9.614, 2.279], [3.129, 6.574, 6.126], [3.919, 9.934, 7.263], [9.871, 10.372, 3.665], [3.458, 8.256, 3.935], [10.023, 8.026, 5.575], [6.478, 2.953, 6.894], [0.538, 2.893, 0.043], [1.36, 7.18, 3.336], [2.877, 1.102, 3.779], [1.193, 3.105, 2.612], [6.813, 10.39, 0.543], [8.176, 2.25, 4.324], [0.153, 6.504, 7.731], [7.575, 6.807, 9.283], [0.048, 0.66, 1.143], [5.944, 7.893, 0.547], [5.505, 5.344, 10.309], [0.12, 2.896, 5.34], [9.873, 0.899, 9.081]], "Si": [[2.351, 8.286, 2.745], [7.683, 2.212, 7.534], [9.095, 6.76, 5.259], [6.56, 6.508, 0.066], [6.317, 10.467, 2.069], [4.78, 6.55, 6.315], [2.906, 9.433, 8.391], [9.918, 1.729, 0.069], [3.998, 2.52, 0.255], [0.71, 0.859, 8.05]], "Zr": [[2.073, 1.324, 2.048], [9.573, 1.132, 5.081], [10.381, 4.258, 7.014], [9.592, 7.291, 10.143]]}}, "run_times": ["melt and quench on the learned potential PET-MAD-S 1.6 (with VASP's single points, to correct its pressure), 6 runs (97 to 102 atoms): 6,141 to 10,035 s each on 4 vCPUs (AMD EPYC).", "r²SCAN+rVV10 relaxation in VASP, 6 runs (97 to 102 atoms): 238 to 469 s each on 16 vCPUs (AMD EPYC, Intel Xeon).", "r²SCAN response to a field in VASP, 4 runs (97 to 102 atoms): 707 to 1,367 s each on 16 vCPUs (AMD EPYC, Intel Xeon).", "r²SCAN+rVV10 force constants in VASP, 4 runs (97 to 102 atoms): 519 to 1,084 s each on 16 vCPUs (AMD EPYC).", "r²SCAN+rVV10 elastic constants in VASP, 6 runs (97 to 102 atoms): 589 to 1,252 s each on 16 vCPUs (AMD EPYC, Intel Xeon).", "HSE06 levels in VASP, 4 runs (97 to 102 atoms): 127 to 173 s each on 16 vCPUs (AMD EPYC, Intel Xeon).", "r²SCAN optical spectrum in VASP, 4 runs (97 to 102 atoms): 322 to 684 s each on 16 vCPUs (AMD EPYC, Intel Xeon)."]}